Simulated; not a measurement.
{"formula": "AgSbS2", "space_group": "C2/c", "property": "surface energy and band edges", "of": {"face": "(3 1 -2)", "termination": "3 S, with S at 0.21 Å beneath it as cut"}, "method": {"name": "r²SCAN on a slab, with HSE06 for the band edges that are marked so", "program": "dft", "known_error": "In our tests on ten faces, ionisation energies were on average 0.4 eV off in HSE06 and 0.8 in r²SCAN, and up to 1.1 and 1.7 too low (MgO), and seven faces' affinities 0.3 and 0.4 eV off on average, and up to 0.9 and 1.2; the surface energy is untested."}, "notes": ["The cut breaks 3.0 Ag–S (2.39 to 2.63 Å) and 3.0 Sb–S (2.45 to 2.51 Å) bonds per nm², for the two new faces together.", "The slab is bare and stoichiometric. A learned potential (PET-OMat) chose its cut and starting positions, from which r²SCAN relaxed it, with its middle held. A reconstruction may have been missed.", "The values leave out spin–orbit coupling.", "The remaining notes are on the crystal's structure and ground state.", "r²SCAN puts Cu's and Ag's filled d levels too high, so such a compound's gap is typically 0.6 to 1.1 eV too narrow, and can close."], "caution": "Some of these results are doubtful; see the notes after them.", "values": {"surface_energy_J_per_m2": 0.27, "ionisation_energy_eV": 5.61, "electron_affinity_eV": 4.01, "ionisation_energy_hse06_eV": 5.97, "electron_affinity_hse06_eV": 3.85, "gap_at_face_eV": 1.6, "tensile_surface_stress_averaged_over_directions_N_per_m": 0.2, "outer_atoms_move_out_from_slab_middle_A": {"S": {"least": -1.18, "greatest": 0.62}}}, "structure": {"cell": {"a": 12.797, "b": 4.626, "c": 13.273, "beta": 98.65}, "sites": [["Ag", "4a", 0, 0, 0], ["Ag", "4e", 0, 0.4914, 0.25], ["Sb", "8f", 0.2452, 0.0246, 0.8723], ["S", "8f", 0.1088, 0.3074, 0.4142], ["S", "8f", 0.1439, 0.1524, 0.699]], "relaxed_in": "r²SCAN", "starting_structure": "a calculated one from the Materials Project", "slab": {"atoms": 96, "thickness_A": 17.7, "surface_cell": {"a": 9.44, "b": 14.03, "gamma": 84.8}}}, "ground_state": {"method": "r²SCAN", "program": "dft", "energy_above_hull_meV_per_atom": 0, "magnetic_order": "none"}, "notes_on_the_results": {"notes": ["Relaxing forms new Sb–S bonds of 2.40 Å in place of severed ones.", "It moves S atoms by up to 2.7 Å, so the values are of a face that has rearranged, and may no longer end as it was cut.", "The remaining notes are on the crystal's structure and ground state.", "The crystal's relaxation began in space group Cc with 16 atoms in the primitive cell, and ended within 0.03 Å of the higher symmetry of space group C2/c.", "Learned potentials relaxed some other structures of this formula and put them higher, and DFT didn't calculate them, so one may still be lower."]}, "run_times": {"this_property": ["The learned potential PET-OMat, first guess at the structure, which DFT may not use (16 atoms): 12 s on 4 vCPUs (Intel Xeon).", "The learned potential PET-OMat, screening and relaxations of candidate slabs, 3 runs (at most 128 atoms): from 1.9 min (1 face) to 11 min (17 faces) on 16 vCPUs (Intel Xeon), summing to 16 min.", "r²SCAN relaxation in a fixed cell, 6 runs (cell with vacuum): from 58 s (64 atoms, 4 k-points, 7 steps) to 2.8 min (160 atoms, 2 k-points, 6 steps) on 16 vCPUs (Intel Xeon), summing to 11 min.", "r²SCAN single point, 10 runs: from 21 s (64 atoms, 2 k-points, cell with vacuum) to 4.2 min (160 atoms, 6 k-points, cell with vacuum) on 16 vCPUs (Intel Xeon), summing to 12 min.", "r²SCAN single point, 2 runs (16 atoms): 39 s (45 k-points) and 44 s (54 k-points) on 4 vCPUs (Intel Xeon).", "r²SCAN single point with band energies, 3 runs (cell with vacuum): from 4.0 min (96 atoms, 5 k-points, bands at 13 k-points) to 8.1 min (160 atoms, 6 k-points, bands at 10 k-points) on 16 vCPUs (Intel Xeon), summing to 16 min.", "r²SCAN single point with band energies, 2 runs (16 atoms, bands at 1 k-point): 19 s (24 k-points) and 21 s (30 k-points) on 4 vCPUs (Intel Xeon).", "HSE06 single point with band energies (16 atoms, 30 k-points, bands at 4 k-points): 58 s on 16 vCPUs (AMD EPYC).", "HSE06 single point, 3 runs (cell with vacuum): from 2.6 min (64 atoms, 2 k-points) to 4.4 min (96 atoms, 2 k-points) on 16 vCPUs (Intel Xeon), summing to 11 min.", "Together these used 18 vCPU-hours.", "These runs were for 3 cuts of its faces together."]}}